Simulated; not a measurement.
{"formula": "Ba4SiAs4", "space_group": "P-43n", "property": "Bader charges", "method": {"name": "r²SCAN+rVV10, with Bader's analysis of the density", "program": "our DFT code", "known_error": "In our tests on over 100 crystals, our DFT code's and VASP's mean charges of an element differed by 0.01 e in the median, and by about 0.3 e at most, in perchlorates, where our DFT code's match a calculation with all the electrons."}, "notes": ["Sites are numbered by element in the order of the structure's list, and are given only where an element's atoms differ by 0.05 e or more.", "A Bader charge is not an oxidation state: in a salt it's usually smaller, and in an alloy it also counts how the atoms share the space.", "Our own script averages the atoms' charges, and gives any maximum of the density on a bond between two like atoms of a non-metal or metalloid to those atoms.", "The remaining notes are on the crystal's structure and ground state.", "The gap in r²SCAN+rVV10 is typically 20 to 30% too narrow, by our tests."], "structure": {"cell": {"a": 13.325}, "sites": [["Ba", "8e", 0.145, 0.145, 0.145], ["Ba", "24i", 0.0949, 0.3551, 0.8678], ["Si", "2a", 0, 0, 0], ["Si", "6c", 0.25, 0.5, 0], ["As", "8e", 0.3961, 0.3961, 0.3961], ["As", "24i", 0.1029, 0.3483, 0.6115]], "relaxed_in": "r²SCAN+rVV10", "starting_structure": "a measured one from the Crystallography Open Database"}, "values": {"mean_charges_e": {"Ba": 1.33, "Si": 0.82, "As": -1.53}, "charges_of_unlike_sites_e": {"Si1": 0.87, "Si2": 0.81}, "mean_basin_volumes_Å3": {"Ba": 29.7, "Si": 13.8, "As": 40.8}}, "ground_state": {"method": "r²SCAN+rVV10", "program": "our DFT code", "energy_above_hull_meV_per_atom": 0, "magnetic_order": "none"}, "run_times": {"this_property": ["Our DFT code, r²SCAN+rVV10 single point with Bader charges (72 atoms, 3×3×3 k-mesh): 2.1 min on 16 vCPUs (AMD EPYC)."]}}